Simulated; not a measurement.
{"formula": "Ni3B7O13I", "space_group": "F-43c", "property": "relaxed structure and formation energy", "method": {"name": "r²SCAN+U (U = 2.4 eV on Ni)", "program": "dft", "known_error": "On oxides and halides with a U in our tests, it missed measured formation enthalpies by 0.03 eV per atom and volumes by 1% on average. Its competing phases and elements may have used any of our builds. Put on one zero, their energies agreed within 0.13 meV per atom in nine of ten, but about one magnetic run in fifty ended in another state."}, "notes": ["A learned potential took the relaxation's first steps, and DFT finished it. No distortion of lower symmetry was looked for, except any that an order of spins or orbitals brings, so the crystal may be unstable against one.", "The values with spin–orbit coupling rest on a further run, with no atom moved and the spins started along c. All the others leave it out.", "The hull is built from a list of measured and predicted phases of these elements, in the same method. Most of those were relaxed by a learned potential and then loosely by DFT, which in a few left the potential's cell as it was.", "The energies of the metals with a U, and of O₂, F₂ and Cl₂, each have a shift that is fitted to measured formation enthalpies.", "A label such as B1 counts that element's sites, in the structure's order.", "Our list of phases has no other structure of this formula, so none was compared.", "In our tests on oxides of divalent Mn or Ni, the gap in r²SCAN with a U was mostly too narrow, by up to 1.8 eV.", "With spin–orbit coupling a gap in r²SCAN+U is usually too narrow, so it needn't be nearer the real one than the gap without.", "r²SCAN+U can choose the wrong magnetic order, or give one to a crystal that really has none."], "caution": "Some of these results are doubtful; see the notes after them.", "structure": {"cell": {"a": 12.051}, "sites": [["Ni", "24c", 0, 0.25, 0.25], ["B", "24d", 0.25, 0, 0], ["B", "32e", 0.0801, 0.0801, 0.0801], ["O", "8a", 0, 0, 0], ["O", "96h", 0.0183, 0.0977, 0.1799], ["I", "8b", 0.25, 0.25, 0.25]], "relaxed_in": "r²SCAN+U (U = 2.4 eV on Ni)", "before_relaxation": {"source": "a calculated one from the Materials Project", "space_group": "F-43c", "cell": {"a": 12.158}, "sites": [["Ni", "24c", 0, 0.25, 0.25], ["B", "24d", 0.25, 0, 0], ["B", "32e", 0.0803, 0.0803, 0.0803], ["O", "8a", 0, 0, 0], ["O", "96h", 0.0188, 0.0975, 0.1802], ["I", "8b", 0.25, 0.25, 0.25]]}}, "values": {"formation_energy_eV_per_atom": -2.254, "energy_above_hull_meV_per_atom": 0, "band_gap_eV": 3.12, "gap_is_direct": true, "least_direct_gap_eV": 3.12, "density_g_per_cm3": 4.45, "volume_Å3_per_atom": 9.12, "magnetic_order": "antiferromagnetic", "kind_of_order_is_decided_in_this_method": true, "net_moment_μB_per_formula_unit": 0.0, "formation_energy_with_spin_orbit_eV_per_atom": -2.253, "band_gap_with_spin_orbit_eV": 2.94, "dimensions_of_bonding": 3, "is_polar": false, "nearest_neighbours_Å": {"B–O": 1.43, "Ni–O": 2.03, "Ni–I": 3.01}, "neighbours": {"Ni": "4 O at 2.03 Å and 2 I at 3.01 Å [NiO₄I₂ octahedron, angles 84 to 96°]", "B1": "4 O at 1.47 Å", "B2": "4 O (3 at 1.43 and 1 at 1.67 Å)", "O1": "4 B at 1.67 Å", "O2": "2 B at 1.43 and 1.47 Å (116° apart) and 1 Ni at 2.03 Å", "I": "6 Ni at 3.01 Å"}, "shortest_distances_of_other_pairs_Å": {"Ni–B": 3.01}, "lowest_mixture_of_other_formulas": [{"formula": "NiB4O7", "space_group": "P6_522", "share_of_atoms": 0.5, "formation_energy_eV_per_atom": -2.418, "structure_is_from": "OQMD"}, {"formula": "NiB2O4", "space_group": "C2/c", "share_of_atoms": 0.438, "formation_energy_eV_per_atom": -2.258, "structure_is_from": "the Materials Project"}, {"formula": "NiI2", "space_group": "R-3m", "share_of_atoms": 0.062, "formation_energy_eV_per_atom": -0.292, "structure_is_from": "the Materials Project"}], "energy_above_that_mixture_meV_per_atom": -39}, "measured": ["Measured: volume 9.10 Å³/atom (diffraction).", "Measured: volume 9.08 Å³/atom (diffraction)."], "notes_on_the_results": {"notes": ["Through its 4 O and 2 I, Ni shares corners with 10 Ni (Ni–I–Ni 90 to 180°) and 8 B. Through its 4 O, B1 shares corners with 4 Ni and 4 B (B–O–B 116°). Through its 4 O, B2 shares corners with 3 Ni and 6 B (B–O–B 109 to 116°).", "The formation energy is relative to Ni's fitted energy, α-rhombohedral B, O₂'s fitted energy and solid I₂.", "The relaxed crystal is itself among the listed phases, one from the Materials Project, and the Materials Project or the COD lists a sample in its space group.", "Occupations of the d shells' natural orbitals, out of 1 for each spin, with U = 2.4 eV on Ni: Ni, majority 1.00 × 4, 0.99 and minority 1.00 × 3, 0.15, 0.11.", "The electrons with a U may settle in several states, and this is the lowest that a search found in this cell.", "The band gap is direct, at L. The valence bands are as high at a point near k = (0.93, 0.5, 0.03), to within 0.01 eV. Here k is in the reciprocal axes of the conventional cell.", "Its band edges weren't searched for again with spin–orbit coupling, so its gap with that may be too wide."]}, "run_times": {"relaxation_and_ground_state": ["The learned potential PET-OMat, first guess at the structure, which DFT may not use (48 atoms): 14 s on 4 vCPUs (AMD EPYC).", "r²SCAN+U single point, 9 runs (48 atoms): from 11 s (16 k-points, light settings) to 3.7 min (3×3×3 k-mesh, spin-polarised) on 4 vCPUs, summing to 11 min.", "r²SCAN+U single point, 13 runs (spin-polarised): from 11 s (96 atoms, 8 k-points, light settings) to 57 s (48 atoms, 5×5×5 k-mesh) on 16 vCPUs, summing to 4.7 min.", "r²SCAN+U search for the lowest filling of the orbitals (48 atoms, 2×2×2 k-mesh, spin-polarised, light settings): 88 s on 16 vCPUs (AMD EPYC).", "r²SCAN+U search for the lowest filling of the orbitals (48 atoms, 2×2×2 k-mesh, spin-polarised, light settings): 45 s on 4 vCPUs (AMD EPYC).", "r²SCAN+U relaxation (48 atoms, 3×3×3 k-mesh, spin-polarised, 6 steps): 24 s on 16 vCPUs (AMD EPYC).", "r²SCAN+U single point with band energies, 5 runs (48 atoms, spin-polarised): from 17 s (16 k-points, bands at 8 k-points) to 1.9 min (5×5×5 k-mesh, bands at 53 k-points) on 16 vCPUs (AMD EPYC), summing to 6.6 min.", "r²SCAN+U+SOC single point with band energies (48 atoms, 16 k-points, bands at 8 k-points): 55 s on 16 vCPUs (AMD EPYC).", "Together these used 4.6 vCPU-hours."]}}